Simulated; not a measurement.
{"material": "amorphous SiO₂/largely crystalline HfO₂ with an oxide layer of 75% Zr and 25% Lu", "family": "dipole layers between amorphous silica and largely crystalline hafnia", "design": {"dopant": "Zr", "codopant": "Lu", "share": 25}, "added_cations_1e14_per_cm2": {"Lu": 1.81, "Zr": 5.44}, "method": "Learned potentials made this structure. NEP89 quenched the two films, and PET-MAD relaxed them, and then, with every mass set to 25 u, melted the middle of the stack at 5000 K, held it at 3200 K for 4.5 ps, cooled it to 1400 K in 9 ps and then to 100 K, and relaxed it. r²SCAN at 500 eV (PAW, Γ point, dipole correction) then relaxed it for up to 12 steps, towards 0.12 eV/Å. Atoms tagged 0 stayed where the potentials put them, and those tagged 2 moved as one body. The undoped stacks' and crystalline oxides' values were calculated beforehand in the DFT code, with the same PAW files. A threshold shift is the vacuum step of a blank, which is the same stack with a layer of HfO₂, less this stack's.", "check_against_measurements": "This method missed its check: for six elements, differences between mean shifts were 0.32 V off, where 0.25 was allowed and predicting no change gives 0.44. That supports a large change's direction, and not its size. The other quantities are unchecked. No measured shift was compared for Lu. No measured shift was compared for Zr.", "limits": "There is no silicon channel, gate metal or fixed charge, and the layer was put at the interface by hand. The potentials have no explicit long-range electrostatics. PET-MAD's energies favour large dipoles more than r²SCAN's do, so it probably exaggerates differences between layers. The slab's free faces can set its gap. The melt's height is fixed by an assumed volume for each oxide, which the added thickness mostly repeats.", "note": "This is one small glass. Its step scatters from glass to glass by 0.6 to 1.2 V, depending on the layer, so only the mean of many is a prediction. A state's shares are as the DFT code divides it among the atoms, and another division would give other shares.", "zero_of_the_shifts": "The blank only adds HfO₂ to HfO₂, which should shift nothing, yet its vacuum step lies 0.26 ± 0.05 V from that of the stack with no layer, for an unknown cause. So the zero of these shifts is unsure by about that much, and those from the blank were mostly more negative than the measured ones. This layer's mean shift is negative from the blank and positive from the stack with no layer, so the calculation doesn't show which way it moves a threshold.", "threshold_shift_of_all_cells_V": {"mean": -0.093, "standard_error": 0.061, "cells": 127, "mean_from_the_stack_with_no_layer": 0.165}, "r2SCAN": {"vacuum_step_hafnia_less_silica_eV": -2.326, "slab_gap_eV": 3.528, "highest_filled_state_shares": {"O": 0.96, "Si": 0.04, "Hf": 0.0, "Zr": 0.01, "Lu": 0.0}, "lowest_empty_state_shares": {"O": 0.41, "Si": 0.0, "Hf": 0.56, "Zr": 0.02, "Lu": 0.0}, "threshold_shift_V": 0.549, "largest_force_left_eV_per_angstrom": 0.087, "dopants": {"Lu": {"effective_coordination_number": 5.79, "oxygen_bond_angstrom": 2.245, "share_of_its_oxygens_on_Si": 0.46, "share_of_its_oxygens_on_Hf": 0.77}, "Zr": {"effective_coordination_number": 5.21, "oxygen_bond_angstrom": 2.092, "share_of_its_oxygens_on_Si": 0.38, "share_of_its_oxygens_on_Hf": 0.62}}, "Si_O_Si_bridges": 40, "oxygens_on_one_Si": 16, "O_O_bonds": 0}, "structure_from_the_learned_potentials": {"cell_angstrom": [10.5, 10.5, 30.0], "elements": "O O Si O Si Si Si O O O O Si O O O O O O O Si O Si O Si O Si Si O O Si O Si O O O O O Si O O Si O Si Si O O Si O O O O Si Si O O O Si O Si O O O O O O O O Si O Si Si O O O O O Hf O O Hf Hf Hf O O Hf O O O O O Hf O O Hf Hf Hf Hf O O O O O Hf O Hf O O O Hf O O O O O O O Hf Hf Hf Hf Hf O Hf Hf O O O O O O Hf O O Hf O O O Hf O O Hf O O O Zr Zr Zr Zr O O Zr O O O Lu O O O O O O O O Lu O O Zr", "tags": "10101110010010010110101010010010010000111011101000000100111001110110001011212111111121122221121212111121122121122222111111212111111121111221111111111111111111111111111", "positions_angstrom": [[3.803, 1.24, 10.154], [4.858, 1.587, 7.864], [4.966, 6.837, 9.756], [4.294, 5.002, 6.942], [1.382, 3.768, 11.808], [3.49, 5.855, 12.304], [0.422, 9.558, 14.6], [9.667, 4.363, 6.347], [8.791, 8.791, 8.49], [9.675, 2.737, 10.868], [9.619, 6.216, 8.01], [8.195, 3.984, 6.968], [2.804, 4.373, 12.462], [8.882, 0.385, 5.395], [7.023, 5.058, 6.611], [8.448, 0.544, 12.42], [2.601, 3.229, 6.131], [6.572, 1.057, 14.444], [7.255, 2.394, 10.598], [2.325, 1.642, 6.232], [6.604, 3.905, 16.37], [7.65, 1.052, 6.241], [1.251, 5.305, 14.763], [9.894, 7.629, 8.746], [3.388, 0.757, 12.722], [5.708, 5.776, 7.199], [1.197, 8.036, 6.471], [9.413, 6.298, 12.857], [0.794, 8.129, 8.068], [0.125, 5.529, 6.916], [5.923, 7.811, 10.66], [8.999, 10.402, 8.496], [2.305, 1.253, 7.835], [1.657, 2.534, 10.853], [0.942, 1.291, 5.489], [7.701, 0.554, 7.793], [5.988, 5.991, 8.787], [3.509, 1.893, 8.741], [6.519, 10.396, 10.657], [8.444, 5.006, 10.78], [1.694, 6.832, 14.33], [0.524, 9.231, 5.618], [5.589, 9.259, 11.321], [3.104, 0.231, 11.205], [0.592, 5.074, 11.282], [8.339, 3.732, 8.564], [9.691, 5.915, 11.307], [3.242, 3.494, 8.751], [4.696, 9.592, 7.307], [5.389, 7.23, 6.538], [7.774, 2.646, 6.188], [4.857, 0.524, 6.606], [4.173, 8.086, 7.215], [5.819, 6.358, 15.804], [3.883, 7.493, 8.709], [3.593, 0.827, 5.623], [8.439, 3.488, 10.182], [7.587, 7.809, 13.944], [8.279, 6.312, 14.042], [1.544, 5.079, 7.576], [6.196, 0.616, 5.708], [0.89, 2.938, 13.159], [2.341, 6.892, 12.817], [9.901, 7.23, 10.341], [0.556, 6.672, 5.85], [9.065, 0.402, 10.034], [1.564, 10.444, 10.84], [10.387, 0.167, 5.975], [2.803, 8.039, 6.354], [2.924, 4.26, 7.346], [7.756, 0.886, 10.98], [10.269, 0.291, 7.586], [5.133, 2.825, 21.24], [8.455, 1.094, 21.749], [6.077, 4.563, 22.781], [7.607, 7.868, 18.071], [1.802, 6.309, 23.758], [5.011, 6.356, 21.331], [2.847, 7.329, 15.353], [1.729, 6.236, 19.728], [7.07, 5.96, 17.262], [6.758, 9.811, 17.755], [2.317, 10.21, 18.107], [8.468, 8.144, 21.783], [9.487, 1.061, 23.535], [6.014, 1.345, 17.88], [10.227, 6.656, 19.573], [6.075, 1.063, 22.788], [8.273, 2.81, 23.882], [3.132, 8.061, 23.719], [6.965, 6.315, 22.163], [1.149, 2.694, 15.907], [9.154, 2.65, 16.222], [1.802, 9.807, 23.761], [3.977, 8.056, 21.854], [6.966, 2.812, 22.163], [1.812, 2.875, 19.788], [8.271, 6.305, 23.878], [7.602, 9.858, 19.989], [10.261, 9.504, 19.564], [0.652, 10.492, 13.341], [2.45, 8.123, 20.278], [9.489, 4.561, 23.523], [4.761, 9.528, 17.844], [5.61, 4.498, 14.687], [3.128, 1.059, 23.709], [0.05, 2.803, 22.819], [7.738, 6.253, 20.243], [6.965, 9.813, 22.166], [8.431, 4.396, 21.787], [2.517, 6.234, 21.88], [8.271, 9.807, 23.888], [0.05, 6.308, 22.822], [0.049, 9.807, 22.831], [6.075, 8.063, 22.79], [0.762, 4.556, 24.595], [4.062, 4.582, 21.86], [4.105, 1.087, 21.893], [7.699, 9.986, 14.132], [9.172, 4.76, 19.909], [3.969, 1.115, 17.872], [8.255, 2.769, 19.63], [9.487, 8.061, 23.531], [8.754, 8.059, 19.753], [3.13, 4.563, 23.707], [5.825, 9.422, 12.949], [0.294, 1.947, 18.455], [2.608, 9.929, 21.937], [4.158, 9.462, 15.239], [8.797, 5.993, 15.591], [3.048, 8.744, 16.809], [5.025, 9.79, 21.315], [0.762, 1.061, 24.605], [9.321, 0.912, 19.827], [6.795, 9.37, 15.882], [3.134, 4.695, 19.953], [0.535, 4.329, 20.439], [1.801, 2.808, 23.756], [0.761, 8.055, 24.603], [0.67, 1.192, 20.69], [1.734, 10.025, 20.033], [2.624, 2.845, 21.843], [8.627, 4.687, 17.944], [3.232, 1.094, 19.967], [7.658, 2.664, 17.553], [2.524, 3.35, 14.593], [3.638, 4.985, 17.757], [4.614, 0.776, 14.3], [4.683, 5.968, 13.389], [9.463, 10.138, 15.189], [0.296, 1.208, 11.716], [1.349, 4.933, 18.001], [3.188, 2.932, 18.198], [4.033, 6.016, 10.804], [5.298, 7.837, 14.429], [8.573, 0.647, 17.814], [5.526, 5.374, 18.331], [7.225, 5.111, 13.724], [3.699, 4.545, 15.796], [0.493, 7.947, 14.379], [3.589, 1.48, 15.935], [4.003, 9.369, 11.065], [2.929, 6.963, 18.041], [10.406, 4.577, 16.37], [1.329, 9.9, 15.92], [4.506, 2.941, 13.989], [0.013, 1.191, 16.627]]}, "structure_after_r2SCAN": {"cell_angstrom": [10.5, 10.5, 30.0], "elements": "O O Si O Si Si Si O O O O Si O O O O O O O Si O Si O Si O Si Si O O Si O Si O O O O O Si O O Si O Si Si O O Si O O O O Si Si O O O Si O Si O O O O O O O O Si O Si Si O O O O O Hf O O Hf Hf Hf O O Hf O O O O O Hf O O Hf Hf Hf Hf O O O O O Hf O Hf O O O Hf O O O O O O O Hf Hf Hf Hf Hf O Hf Hf O O O O O O Hf O O Hf O O O Hf O O Hf O O O Zr Zr Zr Zr O O Zr O O O Lu O O O O O O O O Lu O O Zr", "tags": "10101110010010010110101010010010010000111011101000000100111001110110001011212111111121122221121212111121122121122222111111212111111121111221111111111111111111111111111", "positions_angstrom": [[3.78, 1.288, 10.172], [4.858, 1.587, 7.864], [4.96, 6.843, 9.745], [4.294, 5.002, 6.942], [1.3, 3.854, 11.812], [3.353, 6.001, 12.235], [0.254, 9.738, 14.53], [9.667, 4.363, 6.347], [8.791, 8.791, 8.49], [9.586, 2.822, 10.897], [9.619, 6.216, 8.01], [8.195, 3.984, 6.968], [2.695, 4.519, 12.456], [8.882, 0.385, 5.395], [7.023, 5.058, 6.611], [8.321, 0.621, 12.36], [2.601, 3.229, 6.131], [6.453, 1.259, 14.35], [7.176, 2.456, 10.554], [2.325, 1.642, 6.232], [6.423, 4.215, 16.292], [7.65, 1.052, 6.241], [1.132, 5.548, 14.733], [9.894, 7.629, 8.746], [3.254, 0.824, 12.668], [5.708, 5.776, 7.199], [1.197, 8.036, 6.471], [9.305, 6.442, 12.817], [0.794, 8.129, 8.068], [0.125, 5.529, 6.916], [5.871, 7.86, 10.649], [8.999, 10.402, 8.496], [2.305, 1.253, 7.835], [1.592, 2.623, 10.85], [0.942, 1.291, 5.489], [7.701, 0.554, 7.793], [5.988, 5.991, 8.787], [3.509, 1.893, 8.741], [6.474, 10.429, 10.534], [8.347, 5.08, 10.767], [1.581, 7.046, 14.241], [0.524, 9.231, 5.618], [5.519, 9.336, 11.24], [3.021, 0.266, 11.16], [0.482, 5.133, 11.279], [8.339, 3.732, 8.564], [9.598, 5.987, 11.293], [3.242, 3.494, 8.751], [4.696, 9.592, 7.307], [5.389, 7.23, 6.538], [7.774, 2.646, 6.188], [4.857, 0.524, 6.606], [4.173, 8.086, 7.215], [5.686, 6.643, 15.68], [3.883, 7.493, 8.709], [3.593, 0.827, 5.623], [8.363, 3.559, 10.178], [7.441, 8.007, 13.842], [8.131, 6.524, 13.953], [1.544, 5.079, 7.576], [6.196, 0.616, 5.708], [0.836, 3.056, 13.174], [2.187, 7.042, 12.706], [9.866, 7.286, 10.339], [0.556, 6.672, 5.85], [9.042, 0.467, 10.017], [1.492, 10.503, 10.749], [10.387, 0.167, 5.975], [2.803, 8.039, 6.354], [2.924, 4.26, 7.346], [7.678, 0.946, 10.904], [10.269, 0.291, 7.586], [4.9, 3.24, 21.092], [8.218, 1.478, 21.615], [5.839, 4.978, 22.63], [7.426, 8.212, 17.952], [1.565, 6.724, 23.607], [4.779, 6.771, 21.189], [2.767, 7.632, 15.193], [1.517, 6.619, 19.588], [6.918, 6.303, 17.145], [6.533, 10.139, 17.635], [2.102, 10.615, 17.958], [8.235, 8.54, 21.643], [9.25, 1.475, 23.385], [5.81, 1.672, 17.721], [10.018, 7.035, 19.428], [5.838, 1.477, 22.638], [8.036, 3.225, 23.732], [2.894, 8.476, 23.569], [6.727, 6.73, 22.012], [0.962, 2.938, 15.883], [8.95, 2.929, 16.093], [1.565, 10.221, 23.611], [3.748, 8.475, 21.706], [6.728, 3.226, 22.013], [1.575, 3.296, 19.606], [8.034, 6.719, 23.728], [7.369, 10.223, 19.861], [10.054, 9.888, 19.444], [0.519, 10.629, 13.256], [2.261, 8.524, 20.095], [9.252, 4.976, 23.372], [4.538, 9.871, 17.761], [5.467, 4.752, 14.581], [2.89, 1.473, 23.558], [-0.187, 3.217, 22.669], [7.528, 6.643, 20.11], [6.728, 10.227, 22.016], [8.192, 4.801, 21.65], [2.281, 6.653, 21.733], [8.033, 10.221, 23.738], [-0.188, 6.723, 22.672], [-0.188, 10.221, 22.68], [5.837, 8.477, 22.639], [0.525, 4.97, 24.445], [3.83, 4.992, 21.719], [3.864, 1.509, 21.747], [7.551, 10.15, 14.047], [8.966, 5.147, 19.79], [3.761, 1.478, 17.752], [8.005, 3.129, 19.534], [9.25, 8.476, 23.381], [8.553, 8.444, 19.618], [2.892, 4.977, 23.557], [5.716, 9.607, 12.857], [0.04, 2.326, 18.344], [2.376, 10.324, 21.793], [4.001, 9.79, 15.183], [8.631, 6.251, 15.512], [2.843, 9.091, 16.686], [4.792, 10.209, 21.169], [0.524, 1.476, 24.454], [9.111, 1.292, 19.716], [6.588, 9.601, 15.796], [2.934, 5.101, 19.816], [0.314, 4.723, 20.355], [1.564, 3.222, 23.605], [0.523, 8.47, 24.452], [0.451, 1.585, 20.566], [1.521, 10.422, 19.883], [2.396, 3.257, 21.697], [8.458, 5.007, 17.831], [3.007, 1.494, 19.823], [7.464, 2.979, 17.44], [2.402, 3.531, 14.6], [3.484, 5.344, 17.641], [4.502, 1.054, 14.193], [4.534, 6.2, 13.32], [9.307, 10.332, 15.114], [0.22, 1.276, 11.611], [1.143, 5.172, 17.954], [3.041, 3.31, 18.076], [3.976, 6.044, 10.762], [5.054, 8.1, 14.342], [8.376, 0.966, 17.701], [5.353, 5.749, 18.215], [7.098, 5.307, 13.64], [3.576, 4.82, 15.706], [0.352, 8.13, 14.32], [3.38, 1.822, 15.8], [3.923, 9.409, 11.015], [2.661, 7.281, 17.879], [10.226, 4.826, 16.28], [1.156, 10.114, 15.834], [4.402, 3.161, 13.909], [-0.21, 1.458, 16.531]]}, "run_times": ["melt and quench of 2 cells with the learned potential PET-MAD, 64 runs (167 atoms): 2,313 to 8,141 s each on 4 vCPUs (AMD EPYC, Intel Xeon).", "r²SCAN relaxation, 128 runs (167 atoms): 123 to 738 s each on 16 vCPUs (AMD EPYC, Intel Xeon).", "HSE06 single point, 4 runs (167 atoms): 659 to 696 s each on 16 vCPUs (AMD EPYC)."]}